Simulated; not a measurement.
{"formula": "Tl2ZnCoF6", "space_group": "Fm-3m", "property": "relaxed structure and formation energy", "method": {"name": "r²SCAN+U (U = 2.3 eV on Co)", "program": "our DFT code", "known_error": "On oxides and halides with a U in our tests, it missed measured formation enthalpies by 0.03 eV per atom and volumes by 1% on average. Its competing phases and elements may have used any of our builds. Put on one zero, their energies agreed within 0.13 meV per atom in nine of ten, but about one magnetic run in fifty ended in another state."}, "notes": ["A learned potential took the relaxation's first steps, and DFT finished it. No distortion of lower symmetry was looked for, except any that an order of spins or orbitals brings, so the crystal may be unstable against one.", "The values with spin–orbit coupling rest on a further run, with no atom moved and the spins started along c. All the others leave it out. In our tests on six compounds, our DFT code and VASP differed by 0.01 eV per atom on average in the coupling's effect on the formation energy.", "The hull is built from a list of measured and predicted phases of these elements, in the same method. Most of those were relaxed by a learned potential and then loosely by DFT, which in a few left the potential's cell as it was.", "The energies of the metals with a U, and of O₂, F₂ and Cl₂, each have a shift that is fitted to measured formation enthalpies.", "In our tests on fluorides of Cr and Co, the method favoured the metal's higher valence by about 0.2 eV per metal atom, which bears on the energy above the hull.", "The formation energy is relative to hcp Tl, hcp Zn, Co's fitted energy and F₂'s fitted energy.", "Our list of phases has no other structure of this formula, so none was compared.", "Its gap is called direct or indirect in the zone of the magnetic cell, which is twice as large as the crystal's primitive cell and folds its bands.", "In our tests on five chlorides and bromides, the gap in r²SCAN with a U was up to 1.5 eV too narrow. We have tested no fluoride, whose gap may be several eV too narrow.", "r²SCAN+U can choose the wrong magnetic order, or give one to a crystal that really has none.", "With a U, an order of the d orbitals can distort a crystal far more than it really does."], "caution": "Some of these results are doubtful; see the notes after them.", "values": {"formation_energy_eV_per_atom": -2.284, "energy_above_hull_meV_per_atom": 2, "band_gap_eV": 3.88, "gap_is_direct": false, "least_direct_gap_eV": 3.93, "density_g_per_cm3": 7.63, "volume_Å3_per_atom": 14.08, "magnetic_order": "antiferromagnetic", "kind_of_order_is_decided_in_this_method": true, "net_moment_μB_per_formula_unit": 0.0, "formation_energy_with_spin_orbit_eV_per_atom": -2.244, "band_gap_with_spin_orbit_eV": 3.82, "dimensions_of_bonding": 3, "is_polar": false, "nearest_neighbours_Å": {"Zn–F": 2.06, "Co–F": 2.07, "Tl–F": 2.92}, "neighbours": {"Tl": "12 F at 2.92 Å [TlF₁₂ cuboctahedron]", "Zn": "6 F at 2.06 Å [ZnF₆ octahedron]", "Co": "6 F at 2.07 Å [CoF₆ octahedron]", "F": "1 Zn at 2.06 Å, 1 Co at 2.07 Å (Zn–F–Co 180°) and 4 Tl at 2.92 Å"}, "shortest_distances_of_other_pairs_Å": {"Tl–Zn": 3.58, "Tl–Co": 3.58}, "lowest_mixture_of_other_formulas": [{"formula": "TlCoF3", "space_group": "Pm-3m", "share_of_atoms": 0.5, "formation_energy_eV_per_atom": -2.211, "structure_is_from": "the Materials Project"}, {"formula": "TlZnF3", "space_group": "Pm-3m", "share_of_atoms": 0.5, "formation_energy_eV_per_atom": -2.36, "structure_is_from": "the Materials Project"}], "energy_above_that_mixture_meV_per_atom": 2}, "structure": {"cell": {"a": 8.259}, "sites": [["Tl", "8c", 0.25, 0.25, 0.25], ["Zn", "4a", 0, 0, 0], ["Co", "4b", 0.5, 0.5, 0.5], ["F", "24e", 0.2491, 0, 0]], "relaxed_in": "r²SCAN+U (U = 2.3 eV on Co)", "before_relaxation": {"source": "a calculated one from the Alexandria database", "space_group": "I4/mmm", "cell": {"a": 5.901, "c": 8.504}, "sites": [["Tl", "4d", 0, 0.5, 0.25], ["Zn", "2a", 0, 0, 0], ["Co", "2b", 0, 0, 0.5], ["F", "4e", 0, 0, 0.2414], ["F", "8h", 0.2543, 0.2543, 0]]}}, "notes_on_the_results": {"notes": ["The crystal's relaxation began in space group I4/mmm with 10 atoms in the primitive cell, and ended within 0.03 Å of the higher symmetry of space group Fm-3m.", "Through its 12 F, Tl shares faces with 6 Tl, 4 Zn and 4 Co, and corners with 12 Tl. Through its 6 F, Zn shares faces with 8 Tl, and corners with 6 Co. Through its 6 F, Co shares faces with 8 Tl, and corners with 6 Zn.", "Occupations of the d shells' natural orbitals, out of 1 for each spin, with U = 2.3 eV on Co: Co, majority 1.00 × 5 and minority 1.00 × 2, 0.08 × 2, 0.03.", "The electrons with a U may settle in several states, and this is the lowest that a search found in this cell. The orbitals with a U have less symmetry than the starting structure, and the atoms were free to follow."]}, "run_times": {"relaxation_and_ground_state": ["The learned potential PET-OMat, first guess at the structure, which DFT may not use (10 atoms): 11 s on 4 vCPUs (AMD EPYC).", "Our DFT code, r²SCAN+U single point, 2 runs (10 atoms, spin-polarised): 26 s (4×4×4 k-mesh) and 30 s (75 k-points) on 4 vCPUs (Intel Xeon).", "Our DFT code, r²SCAN+U search for the lowest filling of the orbitals, 3 runs (spin-polarised, light settings): from 22 s to 2.1 min (both of those: 10 atoms, 16 k-points) on 4 vCPUs (Intel Xeon), summing to 2.8 min.", "Our DFT code, r²SCAN+U single point, 10 runs: from 10 s (10 atoms, 4×4×4 k-mesh, spin-polarised) to 26 s (20 atoms, 32 k-points, spin-polarised, light settings) on 4 vCPUs (Intel Xeon), summing to 3.2 min.", "Our DFT code, r²SCAN+U relaxation, 2 runs (10 atoms, spin-polarised): 42 s (4×4×4 k-mesh, 6 steps) and 59 s (75 k-points, 7 steps) on 4 vCPUs (Intel Xeon).", "Our DFT code, r²SCAN+U relaxation, 5 runs (spin-polarised): from 7 s (20 atoms, 36 k-points, 2 steps) to 95 s (20 atoms, 216 k-points, 2 steps) on 16 vCPUs, summing to 2.9 min.", "Our DFT code, r²SCAN+U single point with band energies, 3 runs (20 atoms, spin-polarised): from 33 s (216 k-points, bands at 31 k-points) to 74 s (216 k-points, bands at 97 k-points) on 16 vCPUs (Intel Xeon), summing to 2.4 min.", "Our DFT code, r²SCAN+U+SOC single point with band energies (20 atoms, 24 k-points, bands at 13 k-points): 48 s on 16 vCPUs (Intel Xeon).", "Together these used 2.2 vCPU-hours."]}}